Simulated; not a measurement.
{"formula": "BaTiO3", "space_group": "Pm-3m", "property": "relaxed structure and formation energy", "method": {"name": "r²SCAN", "program": "dft", "known_error": "On oxides and halides in our tests, it missed measured formation enthalpies by 0.07 eV per atom and volumes by 1% on average. Its competing phases and elements may have used any of our builds. Put on one zero, their energies agreed within 0.13 meV per atom in nine of ten, but about one magnetic run in fifty ended in another state."}, "notes": ["The hull is built from a list of measured and predicted phases of these elements, in the same method. Most of those were relaxed by a learned potential and then loosely by DFT, which in a few left the potential's cell as it was.", "In our tests the cohesive energies of 22 transition metals missed by 0.4 eV per atom on average, and a compound carries its elements' errors in proportion.", "The formation energy is relative to bcc Ba, ω-Ti (lower in r²SCAN than its usual form) and O₂ molecules.", "A real form can lie above another if it is made at high pressure or temperature. DFT can also misrank two forms, as r²SCAN puts rutile above anatase, and hcp Co above bcc.", "The gap in r²SCAN is typically 20 to 30% too narrow, by our tests."], "structure": {"cell": {"a": 3.994}, "sites": [["Ba", "1a", 0, 0, 0], ["Ti", "1b", 0.5, 0.5, 0.5], ["O", "3c", 0, 0.5, 0.5]], "relaxed_in": "r²SCAN", "before_relaxation": {"source": "a guess, made by putting other elements into a known structure and scaling its cell", "space_group": "Pnma", "cell": {"a": 5.731, "b": 8.054, "c": 5.671}, "sites": [["Ba", "4c", 0.0357, 0.25, 0.4922], ["Ti", "4a", 0, 0, 0], ["O", "4c", 0.4828, 0.25, 0.5736], ["O", "8d", 0.2107, 0.5375, 0.7113]]}}, "values": {"formation_energy_eV_per_atom": -3.4, "energy_above_hull_meV_per_atom": 9, "cohesive_energy_eV_per_atom": 6.45, "band_gap_eV": 2.17, "gap_is_direct": false, "least_direct_gap_eV": 2.28, "density_g_per_cm3": 6.08, "volume_Å3_per_atom": 12.74, "magnetic_order": "none", "dimensions_of_bonding": 3, "is_polar": false, "nearest_neighbours_Å": {"Ti–O": 2.0, "Ba–O": 2.82}, "neighbours": {"Ba": "12 O at 2.82 Å [BaO₁₂ cuboctahedron]", "Ti": "6 O at 2.00 Å [TiO₆ octahedron]", "O": "2 Ti at 2.00 Å (180° apart) and 4 Ba at 2.82 Å"}, "shortest_distances_of_other_pairs_Å": {"Ba–Ti": 3.46, "Ba–Ba": 3.99, "Ti–Ti": 3.99}, "lowest_mixture_of_other_formulas": [{"formula": "Ba4Ti3O10", "space_group": "Fmm2", "share_of_atoms": 0.68, "formation_energy_eV_per_atom": -3.355, "structure_is_from": "the Materials Project"}, {"formula": "BaTi2O5", "space_group": "Pnma", "share_of_atoms": 0.32, "formation_energy_eV_per_atom": -3.394, "structure_is_from": "the Materials Project"}], "energy_above_that_mixture_meV_per_atom": -32}, "measured": ["Measured at 298 K, in space group P4mm: a = 3.990 Å and c = 4.023 Å (Aimi et al., Journal of the Ceramic Society of Japan, 2020; COD 1559964). The relaxed volume is 0.5% smaller. The relaxed crystal is more symmetric than the measured one: its cell's shape differs by strains of up to 0.6%, and its atoms are displaced by up to 0.11 Å.", "The measured activation energy for migration of its O atoms is 0.7 eV, by way of vacancies, from 466 to 1,273 K, from measured and published diffusion coefficients (assessed by Kessel et al., Physical Chemistry Chemical Physics, 2015).", "The measured enthalpy of formation is −3.441 eV per atom, at room temperature, for the crystal whose published structure has space group P4mm (quoted by Friedrich et al., arXiv:1811.08952, 2018).", "The measured band gap is 3.2 eV, at an unstated temperature, on a bulk sample, for the crystal whose published structure has space group P4mm (quoted by Rault et al., arXiv:1302.4603, 2013).", "The measured isotropic Poisson's ratio is 0.31, on a polycrystal, for the crystal whose published structure has space group P4mm (quoted by Ogawa, Ferroelectric Materials – Synthesis and Characterization, 2015).", "The measured highest Raman-active phonon that isn't an LO mode is 515 cm⁻¹, by Raman scattering, on a single crystal, for the crystal whose published structure has space group P4mm (Zhang et al., arXiv:2511.14974, 2025).", "The measured spontaneous polarisation is 26 μC/cm², along c, at room temperature, on a single crystal, for the crystal whose published structure has space group P4mm (quoted by Li et al., Journal of Applied Physics, 2005).", "The measured piezoelectric coefficient d₃₃ is 90 pC/N, along c, at room temperature, on a single crystal, for the crystal whose published structure has space group P4mm (quoted by Li et al., Journal of Applied Physics, 2005).", "The measured quadrupole coupling of its Ba atoms is 2.8 MHz, for ¹³⁷Ba, at room temperature, for the crystal whose published structure has space group P4mm (quoted by Veerapandiyan et al., arXiv:2111.11179, 2021).", "A measured enthalpy of formation is usually for about 298 K, and from the elements in their standard states. It includes zero-point motion and the heat that the compound and its elements take up from 0 K, which a calculated formation energy leaves out.", "A measured gap includes the effects of vibrations and of spin–orbit coupling, which usually narrow it, and an optical one is lower again by the exciton's binding. Where the gap is indirect, a value that isn't said to be direct or indirect may be the lowest direct gap.", "Measured: band gap 3.41 eV (thermal gap from high-temperature equilibrium conductivity (above 600 C), conductivity minimum vs PO2).", "Measured: density 6.02 g/cm³ (cubic).", "Measured: density 6.017 g/cm³ (cubic, above 393 K).", "Measured on BaTiO3 (P4mm): formation enthalpy -1653 kJ/mol (298 K).", "Measured on BaTiO3 (P4mm): formation enthalpy -1659.8 kJ/mol (298 K).", "Measured on BaTiO3 (P4mm): formation enthalpy -1659.8 kJ/mol, or -3.4405 eV/atom (298 K).", "Measured: volume 12.86 Å³/atom (diffraction).", "Measured: volume 12.89 Å³/atom (diffraction)."], "notes_on_the_results": {"notes": ["DFT reaches this structure both by itself and after a learned potential has taken the relaxation's first steps. No distortion of lower symmetry was looked for, except any that an order of spins or orbitals brings, so the crystal may be unstable against one.", "The crystal's relaxation began in space group Pnma with 20 atoms in the primitive cell, and ended within 0.03 Å of the higher symmetry of space group Pm-3m.", "Through its 12 O, Ba shares faces with 6 Ba and 8 Ti, and corners with 12 Ba. Through its 6 O, Ti shares faces with 8 Ba, and corners with 6 Ti (Ti–O–Ti 180°).", "The crystal lies 9 meV per atom above another structure of this formula, a measured one (COD 9016624) in space group R3m. That structure has a formation energy of −3.408 eV per atom and 13.0 Å³ per atom, and is listed with 5 atoms in its primitive cell. On its own mesh of k-points, that structure's gap is 2.9 eV in r²SCAN.", "The BaTi₂O₅ in the mixture lies 4 meV per atom below a measured form, which is in space group C2 (COD 2013673).", "The relaxed crystal is itself among the listed phases, one from the Materials Project, and the Materials Project or the COD lists a sample in its space group.", "No moments survive from a start with parallel spins.", "The band gap is indirect, from R to Γ. The least direct gap lies at Γ."]}, "run_times": {"relaxation_and_ground_state": ["The learned potential PET-MAD, first guess at the structure, which DFT may not use (20 atoms): 17 s on 4 vCPUs (AMD EPYC).", "r²SCAN single point, 4 runs: from 6 s (5 atoms, 128 k-points, spin-polarised) to 16 s (20 atoms, 36 k-points, spin-polarised) on 4 vCPUs (AMD EPYC), summing to 44 s.", "r²SCAN relaxation, 3 runs: from 6 s (5 atoms, 128 k-points, 2 steps) to 20 s (20 atoms, 36 k-points, 6 steps) on 4 vCPUs (AMD EPYC), summing to 41 s.", "r²SCAN relaxation (20 atoms, 150 k-points, 2 steps): 10 s on 16 vCPUs (AMD EPYC).", "r²SCAN single point with band energies, 2 runs (5 atoms, 128 k-points): 4 s (bands at 4 k-points) and 6 s (bands at 44 k-points) on 4 vCPUs (AMD EPYC).", "Together these used 10 vCPU-minutes."]}}